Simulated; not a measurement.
{"formula": "Zr2PtBe2", "space_group": "P4/mbm", "property": "optical response and colour of a metal", "method": {"name": "r²SCAN", "program": "dft", "known_error": "In our tests on 21 metals, its reflectance near 633 nm missed the measured one by 4 percentage points in the median, but by 19 to 28 in copper, TiN and AuAl₂, and in an earlier test by 38 in VN."}, "notes": ["The spectrum is that of independent particles, without local fields or spin–orbit coupling. The free electrons' damping isn't calculated, but taken as 0.1 eV. The transitions between bands are smeared by 0.1 eV, and their lifetimes, which would smooth peaks and dips, are left out.", "A reflectance is a flat surface's at normal incidence, and the colour is that of its mirror reflection in daylight. They and ε are means over polarisations. The film is free-standing and has that mean ε, and the sunlight is AM1.5G. The sphere is far smaller than the wavelength, and a value for a range is a mean over photon energy.", "The lowest plasmon is taken as the first energy at which ε₁ rises through zero with an ε₂ under 2, or under 5 if that zero is sharp. The strongest peak of energy loss can lie far higher. Over 8 eV ε₁ often grazes zero, so the plasmon can be many eV wide, and another zero could have counted. Its energy hasn't been tested against measurement."], "values": {"unscreened_plasma_energy_of_free_electrons_eV": 3.5, "least_unscreened_plasma_energy_over_polarisations_eV": 2.08, "polarisation_of_plasmon_and_onset": "along c", "lowest_plasmon_eV": 15.64, "interband_onset_eV": null, "reflectance_percent": {"450 nm": 47, "550 nm": 54, "633 nm": 55, "650 nm": 55}, "permittivity_at_633_nm": {"ε1": 3.3, "ε2": 22}, "interband_ε2": {"0.5 eV": 30, "0.75 eV": 46, "1 eV": 36, "1.25 eV": 22, "1.5 eV": 19, "2 eV": 21, "3 eV": 11, "5 eV": 10}, "colour_CIELAB": {"L*": 78, "a*": -2, "b*": 6, "C*": 7}, "sunlight_absorbed_by_an_opaque_piece_percent": 44, "daylight_through_a_10_nm_film_percent": 22, "width_of_hyperbolic_range_eV": 0.0, "absorption_of_a_small_sphere_in_water_um2_per_um3": {"400 to 700 nm": 16, "700 to 1350 nm": 5.4}, "mean_interband_ε2_from_800_to_2500_nm": 31}, "structure": {"cell": {"a": 6.41, "c": 3.68}, "sites": [["Zr", "4g", 0.1737, 0.6737, 0], ["Pt", "2b", 0, 0, 0.5], ["Be", "4h", 0.3769, 0.8769, 0.5]], "relaxed_in": "r²SCAN", "starting_structure": "a calculated one from the Open Quantum Materials Database"}, "ground_state": {"method": "r²SCAN", "program": "dft", "energy_above_hull_meV_per_atom": 0, "magnetic_order": "none"}, "notes_on_the_results": {"notes": ["The free electrons' plasma energy is 3.50 eV (2.1 across c and 5.3 along c). The plasmon is given for light polarised along c, where the crystal conducts best. That polarisation's ε₁ first rises through zero at 2.52 eV, but with an ε₂ of 9.0 that is too damped to count as a plasmon. The lowest zero that is sharp, or has little loss, is the plasmon at 15.64 eV. By axis, the lowest plasmons are: 6.49 eV (a zero at 0.38 eV is too damped) across c and none under 8 eV (a zero at 2.52 eV is too damped) along c.", "Up to 8 eV, the mean ε₂ of the transitions between bands has local peaks of 48 at 0.8 eV and 13 at 4.0 eV. For light polarised along c, the ε₂ of the transitions between bands is already over 1 at 0.3 eV, the lowest energy that is looked at, so no onset is given. A clear window, in which it stays under 1 just above the plasmon, is looked for only where the plasmon lies under 5 eV.", "At 633 nm, by axis, ε is 7.9 + 25i across c and −5.9 + 16i along c. Depending on the polarisation, it reflects 53% across c and 58% along c, a contrast of 5 points.", "The absorption of a small sphere of it in water has no strong, clear peak between 0.5 and 5 eV, but rises to 50 μm² per μm³ by 5 eV. The sphere's plasmon needs ε₁ near −3.5 and a small ε₂.", "From 0.39 eV to 2.29 eV, ε₁ is negative for one polarisation and positive for another, and that is the widest of several such stretches. But to count as hyperbolic it has to be larger in size than ε₂ in both, and no such range is 0.05 eV wide. Within that stretch it comes nearest at 0.60 eV, where ε is 34 + 35i across c and −56 + 42i along c."]}, "run_times": {"this_property": ["r²SCAN single point with independent-particle optics (10 atoms, 384 k-points, 96-point k-mesh for the optics, 125 bands, k·p interpolation between the k-points): 62 s on 4 vCPUs (Intel Xeon)."]}}